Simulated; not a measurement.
{"formula": "BiInO3", "space_group": "Pna2_1", "property": "point defect", "of": {"defect": "Sn on Bi's site"}, "method": {"name": "HSE06 supercell at one k-point, with the atoms held where r²SCAN left them after a search in PBEsol, and corrected for its size", "program": "VASP 6.6.1, with our DFT code for the band gap and the permittivities, and pydefect 0.10.1 for the correction", "known_error": "Twenty donors' levels were 0.13 eV from measured ones on average, but the eight deeper than 0.1 eV were 0.3 off and the worst 1.2."}, "notes": ["Charges from +1 to −1 were calculated, in a supercell of 80 atoms whose images lie 11.2 Å apart. There, at one mean-value k-point, away from Γ, VASP relaxed seven defect structures with PBEsol, and then, with r²SCAN, the best at each charge that the defect held. A relaxation stops, often at its first step in the second functional, once it is predicted to gain under 4 meV more in the first or 8 meV in the second, and that gain is counted. One that runs out of steps may have up to 50 meV left. The size correction (after Kumagai and Oba) uses a static permittivity of 18 to 79 by axis.", "Only the nearest neighbours are listed, so longer bonds may be left out.", "In such a compound of Bi, HSE06's gap may be too wide as well as too narrow, and the levels' depths err with it.", "The remaining notes are on the crystal's structure and ground state.", "With spin–orbit coupling a gap in r²SCAN is usually too narrow, so it needn't be nearer the real one than the gap without."], "structure": {"cell": {"a": 5.965, "b": 5.624, "c": 8.436}, "sites": [["Bi", "4a", 0.062, 0.0049, 0], ["In", "4a", 0.0023, 0.5023, 0.2208], ["O", "4a", 0.0457, 0.611, 0.4619], ["O", "4a", 0.1671, 0.163, 0.2254], ["O", "4a", 0.2045, 0.197, 0.6427]], "relaxed_in": "r²SCAN", "starting_structure": "a calculated one from the Materials Project"}, "values": {"host_band_gap_eV": 4.18, "stable_charges": [1, -1], "transition_levels": [{"charges": "+1/-1", "above_valence_band_eV": 2.29, "below_conduction_band_eV": 1.88}]}, "ground_state": {"method": "r²SCAN", "program": "our DFT code", "energy_above_hull_meV_per_atom": 29, "magnetic_order": "none"}, "notes_on_the_results": {"notes": ["VASP then ran HSE06 on three of the defect's structures and on the perfect cell, with the atoms held. Those are the states that were stable in r²SCAN or might become so, and the hybrid hasn't tested any other charge. The valence-band top is the perfect cell's highest level, moved by r²SCAN's step from its k-point to the true top, and the gap of 4.2 eV is HSE06's by our DFT code. These values leave out spin–orbit coupling, which narrows the ground state's gap by 0.41 eV.", "As the Fermi level rises through the gap, the defect's charge goes from +1 to −1. (+1/−1) lies 2.29 eV above the valence-band top and 1.88 eV below the conduction-band bottom. It takes more than one electron at once (negative U), and there the charge 0 lies 0.21 eV higher.", "Counting from the valence-band top, the study from r²SCAN's energies, in the same gap, has (+1/−1) at 2.38 eV.", "At a charge of −1, it has 5 O at 2.20 to 2.70 Å, where Bi had 5 O at 2.19 to 2.53 Å. At a charge of +1, it has 6 O at 2.09 to 2.25 Å, where Bi had 5 O at 2.19 to 2.53 Å.", "The remaining notes are on the crystal's structure and ground state.", "Without spin–orbit coupling, a wide gap in r²SCAN of an oxide of Bi is typically within about 10% of the measured edge of absorption."]}, "run_times": {"this_property": ["Our DFT code, r²SCAN single point (20 atoms, 36 k-points): 16 s on 4 vCPUs (AMD EPYC).", "Our DFT code, HSE06 single point with band energies (20 atoms, 24 k-points, bands at 7 k-points): 2.0 min on 16 vCPUs (AMD EPYC).", "Our DFT code, r²SCAN single point with band energies (20 atoms, 64 k-points, bands at 4 k-points): 19 s on 4 vCPUs (AMD EPYC).", "Our DFT code, r²SCAN DFPT Γ-point phonons, permittivity and Born charges with their ground state (20 atoms, 36 k-points, further k-points of its own for the field's response): 62 s on 16 vCPUs (AMD EPYC).", "pydefect, finite-size charge corrections, 8 runs: 2 to 3 s each on 4 vCPUs (AMD EPYC), summing to 17 s.", "Its runs, timed or not, include those on the perfect crystal, and the semilocal search for the defect's structures."]}}